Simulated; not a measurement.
{"formula": "Sc3Bi", "space_group": "I4/mmm", "property": "magnetic moments under pressure", "method": {"name": "r²SCAN, from cells of slightly less and more volume with the shape and atoms relaxed, at 0 K", "program": "dft", "known_error": "In our tests of r²SCAN on three strongly magnetic metals, the net moment's fall with pressure was within 12% of the measured one in two of them, but three times too small in YFe₂, and in 29 crystals whose d ln m/d ln V was 1 or more, another meta-GGA found no magnetic order in half, and typically differed by a factor of two in the rest."}, "notes": ["The values leave out spin–orbit coupling.", "The remaining notes are on the crystal's structure and ground state.", "r²SCAN can give a metal moments that are too large, or that the real one lacks, and can choose the wrong order."], "values": {"log_moment_slope_with_log_volume": 0.34, "hydrostatic_bulk_modulus_GPa": 63.9}, "structure": {"cell": {"a": 4.377, "c": 10.01}, "sites": [["Sc", "2a", 0, 0, 0], ["Sc", "4d", 0, 0.5, 0.25], ["Bi", "2b", 0, 0, 0.5]], "relaxed_in": "r²SCAN", "starting_structure": "a calculated one from the Alexandria database"}, "ground_state": {"method": "r²SCAN", "program": "dft", "energy_above_hull_meV_per_atom": 85, "magnetic_order": "ferromagnetic"}, "notes_on_the_results": {"notes": ["With 2% less and more volume (steps of 0.02 in ln V), and the shape and atoms relaxed, in the same magnetic order, the pressure changes by +1.33 and −1.23 GPa, which is a bulk modulus of 63.9 GPa. Each 1% of volume changes a by 0.31% and c by 0.38%.", "The integral of the spin density's size, which is 0.44 μB per atom, changes by −0.67% when squeezed and by +0.69% when stretched, so d ln m/d ln V is 0.34. The net moment changes by −0.008 and +0.009 μB per formula unit."]}, "run_times": {"this_property": ["r²SCAN relaxation in a fixed cell, 5 runs (4 atoms, 2,304 k-points, spin-polarised, 1 step): 8 to 17 s each on 16 vCPUs, summing to 54 s."]}}